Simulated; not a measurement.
{"formula": "EuAuGe", "space_group": "Imm2", "property": "magnetic ground state among collinear orders", "method": {"name": "r²SCAN", "program": "dft", "known_error": "On compounds whose moments are Eu's in our tests, it told rightly whether a magnet has a net moment or is an antiferromagnet in 40 of 65, gave a net moment to 25 of the 51 antiferromagnets, and gave moments to all 6 that have no magnetic order. Its competing phases and elements may have used one too. Put on one zero, their energies agreed within 0.13 meV per atom in nine of ten, but about one magnetic run in fifty ended in another state."}, "notes": ["The moments are spins alone, and a site's is that within a sphere whose radius is about 0.4 of its atom's shortest bond.", "A label such as Eu1 counts that element's sites, in the structure's order.", "The values with spin–orbit coupling rest on a further run, with no atom moved and the spins started along c. All the others leave it out.", "The polarisation is averaged over about 0.1 eV.", "Eu's filled 4f levels lie too high, and can add states of one spin at the Fermi level, so the polarisation may be far too large.", "r²SCAN puts Eu's filled 4f levels too high, which narrows the gap of a compound of divalent Eu or closes it, and its volume can be 5% too small.", "r²SCAN can choose the wrong magnetic order in a metal."], "caution": "Some of these results are doubtful; see the notes after them.", "values": {"magnetic_order": "ferromagnetic", "kind_of_order_is_decided_in_this_method": true, "net_moment_μB_per_formula_unit": 7.08, "magnetisation_T": 1.24, "site_moments_μB": {"Eu1": 6.8, "Eu2": 6.84}, "spin_polarisation_at_fermi_level_percent": 76, "with_spin_orbit": {"sizes_of_spin_moments_μB": {"Eu": 6.77}, "net_spin_moment_μB_per_formula_unit": 7.05}, "without_it_on_the_same_k_points": {"sizes_of_spin_moments_μB": {"Eu": 6.82}, "net_spin_moment_μB_per_formula_unit": 7.09}, "list_of_orders": [{"order": "parallel spins", "energy_meV_per_magnetic_atom": 0}, {"order": "spins opposed in none of the Eu1–Eu2 pairs at 3.74 Å and 1/4 at 4.07 Å", "energy_meV_per_magnetic_atom": 7.5}, {"order": "spins opposed in half of the Eu1–Eu2 pairs at 3.74 Å and half at 4.07 Å", "energy_meV_per_magnetic_atom": 17.0}, {"order": "spins opposed in all of the Eu1–Eu2 pairs at 3.74 Å and none at 4.07 Å", "energy_meV_per_magnetic_atom": 17.3}]}, "structure": {"cell": {"a": 4.59, "b": 7.388, "c": 7.875}, "sites": [["Eu", "2a", 0, 0, 0], ["Eu", "2b", 0, 0.5, 0.0732], ["Au", "4d", 0, 0.2177, 0.371], ["Ge", "4d", 0, 0.3116, 0.7026]], "relaxed_in": "r²SCAN", "starting_structure": "a measured one from the Crystallography Open Database"}, "measured": ["The measured magnetic order is ferromagnetic, by magnetic susceptibility, at low temperature (Pöttgen, Journal of Materials Chemistry, 1995).", "A real order can be non-collinear, or repeat over a longer distance than any of the few arrangements that are calculated."], "ground_state": {"method": "r²SCAN", "program": "dft", "energy_above_hull_meV_per_atom": 0}, "notes_on_the_results": {"notes": ["By their coarse meshes of k-points, the list's energies can be several meV off.", "This is the lowest state found from 11 collinear starts. The list's distances and energies, per Eu, are from rougher runs with fewer k-points, on the structure relaxed from parallel spins. With the full k-points, and relaxed only where that promised a gain, the best other state of short period lies 16.9 meV per Eu higher. An order that turns over less often, as with two layers up and two down, lies closer to parallel spins, at +7.1 meV per Eu with the full k-points, but isn't counted as the best other state. The list leaves out further states, from +18.3 up.", "Spin–orbit coupling takes the ground state's density of states at the Fermi level from 0.45 to 0.58 per eV per atom."]}}